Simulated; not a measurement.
{"formula": "Hf2Pd2Ag2InAl", "space_group": "P-4m2", "property": "optical response and colour of a metal", "method": {"name": "r²SCAN", "program": "dft", "known_error": "In our tests on 21 metals, its reflectance near 633 nm missed the measured one by 4 percentage points in the median, but by 19 to 28 in copper, TiN and AuAl₂, and in an earlier test by 38 in VN."}, "notes": ["The spectrum is that of independent particles, without local fields or spin–orbit coupling. The free electrons' damping isn't calculated, but taken as 0.1 eV. The transitions between bands are smeared by 0.1 eV, and their lifetimes, which would smooth peaks and dips, are left out.", "A reflectance is a flat surface's at normal incidence, and the colour is that of its mirror reflection in daylight. They and ε are means over polarisations. The film is free-standing and has that mean ε, and the sunlight is AM1.5G. The sphere is far smaller than the wavelength, and a value for a range is a mean over photon energy. The dip is the lowest clear local minimum from 390 to 750 nm, and its place is only rough.", "r²SCAN puts the filled d bands of Ag too high, so any transitions from them begin too low, in a true metal by some tenths of an eV.", "The lowest plasmon is taken as the first energy at which ε₁ rises through zero with an ε₂ under 2, or under 5 if that zero is sharp. The strongest peak of energy loss can lie far higher. Over 8 eV ε₁ often grazes zero, so the plasmon can be many eV wide, and another zero could have counted. Its energy hasn't been tested against measurement."], "structure": {"cell": {"a": 4.584, "c": 6.678}, "sites": [["Hf", "1a", 0, 0, 0], ["Hf", "1c", 0.5, 0.5, 0.5], ["Pd", "2g", 0, 0.5, 0.2675], ["Ag", "2g", 0, 0.5, 0.7395], ["In", "1b", 0.5, 0.5, 0], ["Al", "1d", 0, 0, 0.5]], "relaxed_in": "r²SCAN", "starting_structure": "a calculated one from the Open Quantum Materials Database"}, "values": {"unscreened_plasma_energy_of_free_electrons_eV": 4.02, "least_unscreened_plasma_energy_over_polarisations_eV": 3.74, "polarisation_of_plasmon_and_onset": "none, as they are those of the mean ε", "lowest_plasmon_eV": 12.96, "interband_onset_eV": null, "reflectance_percent": {"450 nm": 40, "550 nm": 40, "633 nm": 52, "650 nm": 53}, "permittivity_at_633_nm": {"ε1": -2.6, "ε2": 14}, "dip_in_reflectance": {"wavelength_nm": 500, "reflectance_percent": 36}, "interband_ε2": {"0.5 eV": 23, "0.75 eV": 21, "1 eV": 27, "1.25 eV": 30, "1.5 eV": 24, "2 eV": 13, "3 eV": 11, "5 eV": 10}, "plasmonic_quality_−ε1/ε2_at_633_nm": 0.18, "colour_CIELAB": {"L*": 71, "a*": 9, "b*": 3, "C*": 9}, "sunlight_absorbed_by_an_opaque_piece_percent": 48, "daylight_through_a_10_nm_film_percent": 38, "width_of_hyperbolic_range_eV": 0.0, "absorption_of_a_small_sphere_in_water_um2_per_um3": {"400 to 700 nm": 17, "700 to 1350 nm": 5.4}, "mean_interband_ε2_from_800_to_2500_nm": 25}, "ground_state": {"method": "r²SCAN", "program": "dft", "energy_above_hull_meV_per_atom": 73, "magnetic_order": "none"}, "notes_on_the_results": {"notes": ["The free electrons' plasma energy is 4.02 eV (4.2 across c and 3.7 along c). The mean ε₁ first rises through zero at 0.78 eV, but with an ε₂ of 24 that is too damped to count as a plasmon. The lowest zero that is sharp, or has little loss, is the plasmon at 12.96 eV.", "Up to 8 eV, the mean ε₂ of the transitions between bands has local peaks of 31 at 1.2 eV and 14 at 3.9 eV. It is already over 1 at 0.3 eV, the lowest energy that is looked at, so no onset is given. A clear window, in which it stays under 1 just above the plasmon, is looked for only where the plasmon lies under 5 eV.", "Between 0.5 and 5 eV, a small sphere of it in water absorbs with its most prominent peak at 2.26 eV, where its cross-section for each volume is 19 μm² per μm³ and ε is 1.7 + 9.9i for the polarisation that absorbs most. By 5 eV that cross-section has risen further, to 49. The sphere's plasmon needs ε₁ near −3.5 and a small ε₂.", "From 1.39 eV to 1.62 eV, ε₁ is negative for one polarisation and positive for another, and that is the widest of several such stretches. But to count as hyperbolic it has to be larger in size than ε₂ in both, and no such range is 0.05 eV wide. Within that stretch it comes nearest at 1.48 eV, where ε is −2.3 + 26i across c and 0.89 + 24i along c."]}, "run_times": {"this_property": ["r²SCAN single point with independent-particle optics (8 atoms, 400 k-points, 100-point k-mesh for the optics, 135 bands, k·p interpolation between the k-points): 74 s on 4 vCPUs (Intel Xeon)."]}}